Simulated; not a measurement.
{"formula": "K2Zn(CN)4", "space_group": "Fd-3m", "property": "the elastic constants, and the bulk, shear and Young's moduli", "method": {"name": "small strains, starting from the crystal as relaxed in AM05", "program": "VASP 6.6.1", "run_in": "AM05", "as_run": ["VASP strained the relaxed crystal, in AM05."], "in_general": "The cell is strained slightly along each independent direction, its atoms are relaxed, and the elastic constants are read from the stresses, in the ground state's own method and magnetic order. The moduli are Hill's means for a dense polycrystal at 0 K. They say how a perfect crystal gives at first, and nothing of when it yields or breaks. Our DFT code, VASP or ABINIT gives the forces and stresses, and our own scripts fit the constants to them. Outside our DFT code they also relax the atoms, and they correct VASP's stress for its cutoff."}, "notes": ["VASP strained the relaxed crystal, in AM05."], "values": {"bulk_modulus_in_GPa": 15, "shear_modulus_in_GPa": 5, "Young's_modulus_in_GPa": 13}, "structure": {"origin_choice": 2, "cell": {"a": 12.648}, "sites": [["K", "16c", 0, 0, 0], ["Zn", "8b", 0.375, 0.375, 0.375], ["C", "32e", 0.2843, 0.2843, 0.2843], ["N", "32e", 0.2309, 0.2309, 0.2309]], "relaxed_in": "AM05", "starting_structure": "a calculated one from the Materials Project"}, "notes_on_the_results": {"notes": ["Elastic constants in GPa (atoms relaxed under strains of about 1%): C₁₁ = 22.9, C₁₂ = 10.8, C₄₄ = 4.2.", "A polycrystal, by Hill's mean: bulk modulus 14.8 GPa, shear modulus 4.9 GPa, Young's modulus 13.1 GPa, Poisson's ratio 0.35."]}, "run_times": {"this_calculation": ["The learned potential PET-OMat, finite-difference Hessian to precondition DFT's relaxation, 3 runs (22 atoms): 15 to 17 s each on 4 vCPUs (AMD EPYC), summing to 48 s.", "VASP, AM05 relaxation in a fixed cell for the elastic constants, 3 runs (22 atoms, 4×4×4 k-mesh): from 57 s (2 steps) to 14 min (6 steps) on 32 vCPUs (AMD EPYC), summing to 27 min.", "Together these used 14 vCPU-hours."]}}